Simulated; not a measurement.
{"formula": "Ba2Pb(AsO4)2", "space_group": "R-3m", "property": "band gap", "method": {"name": "HSE06, without phonons or spin–orbit coupling, but for the values that name the coupling", "program": "dft", "known_error": "In our tests on 56 compounds of Tl, Pb or Bi, HSE06 without spin–orbit coupling missed the measured gap by 0.5 eV on average, and was usually too wide."}, "notes": ["HSE06's band edges were sought on its k-mesh, at points where the ground state's bands lie at or near their edges, and where its own levels pointed to a narrower gap. So a place that symmetry doesn't fix is usually taken from those bands, and is only rough.", "The change that spin–orbit coupling makes to the gap is from HSE06 made self-consistent with it.", "In our tests on 16 gaps under 4 eV, HSE06 with the coupling was 0.2 eV narrower than measured on average, and it can be 1 eV narrower in an ionic crystal.", "Coordinates of k are in the reciprocal axes of the conventional cell."], "structure": {"cell": {"a": 5.744, "c": 21.023}, "sites": [["Ba", "6c", 0, 0, 0.2051], ["Pb", "3a", 0, 0, 0], ["As", "6c", 0, 0, 0.4037], ["O", "6c", 0, 0, 0.3243], ["O", "18h", 0.1608, 0.8392, 0.5687]], "relaxed_in": "r²SCAN", "starting_structure": "a calculated one, made by putting other elements into a structure from the Materials Project or the Crystallography Open Database and relaxing it with the learned potential PET-OMat"}, "values": {"band_gap_eV": 5.34, "gap_type": "indirect", "valence_top_at": "near k = (0.14, 0.43, 1)", "conduction_bottom_at": "zone-boundary point k = (0.5, 0, 0.5)", "least_direct_gap_eV": 5.56, "least_direct_gap_at": "zone-boundary point k = (0.5, 0, 0.5)", "band_gap_with_spin_orbit_eV": 4.89, "least_direct_gap_with_spin_orbit_eV": 5.11}, "ground_state": {"method": "r²SCAN", "program": "dft", "energy_above_hull_meV_per_atom": 11, "band_gap_eV": 4.48, "band_gap_with_spin_orbit_eV": 4.02, "magnetic_order": "none"}, "run_times": {"this_property": ["HSE06 single point with band energies, 2 runs (13 atoms, 25 k-points): 6 s (bands at 2 k-points) and 14 s (bands at 5 k-points) on 16 vCPUs (Intel Xeon).", "HSE06+SOC single point with band energies (13 atoms, 25 k-points, bands at 2 k-points): 87 s on 16 vCPUs (Intel Xeon 6975P-C).", "Together these used 29 vCPU-minutes."]}}